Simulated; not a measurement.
{"formula": "LaHfCu10", "space_group": "Pmmm", "property": "optical response and colour of a metal", "method": {"name": "r²SCAN", "program": "our DFT code", "known_error": "In our tests on 21 metals, its reflectance near 633 nm missed the measured one by 4 percentage points in the median, but by 19 to 28 in copper, TiN and AuAl₂, and in an earlier test by 38 in VN."}, "notes": ["The spectrum is that of independent particles, without local fields or spin–orbit coupling. The free electrons' damping isn't calculated, but taken as 0.1 eV. The transitions between bands are smeared by 0.1 eV, and their lifetimes, which would smooth peaks and dips, are left out.", "A reflectance is a flat surface's at normal incidence, and the colour is that of its mirror reflection in daylight. They and ε are means over polarisations. The film is free-standing and has that mean ε, and the sunlight is AM1.5G. The sphere is far smaller than the wavelength, and a value for a range is a mean over photon energy.", "r²SCAN puts the filled d bands of Cu too high, so any transitions from them begin too low, in a true metal by some tenths of an eV. r²SCAN misplaces the f levels of La, so the transitions from or to them are unreliable.", "The lowest plasmon is taken as the first energy at which ε₁ rises through zero with an ε₂ under 2, or under 5 if that zero is sharp. The strongest peak of energy loss can lie far higher. Over 8 eV ε₁ often grazes zero, so the plasmon can be many eV wide, and another zero could have counted. Its energy hasn't been tested against measurement."], "values": {"unscreened_plasma_energy_of_free_electrons_eV": 4.59, "least_unscreened_plasma_energy_over_polarisations_eV": 3.76, "polarisation_of_plasmon_and_onset": "along a", "lowest_plasmon_eV": 12.09, "interband_onset_eV": null, "reflectance_percent": {"450 nm": 48, "550 nm": 54, "633 nm": 59, "650 nm": 61}, "permittivity_at_633_nm": {"ε1": -5.7, "ε2": 12}, "interband_ε2": {"0.5 eV": 102, "0.75 eV": 63, "1 eV": 38, "1.25 eV": 23, "1.5 eV": 15, "2 eV": 12, "3 eV": 11, "5 eV": 7.0}, "plasmonic_quality_−ε1/ε2_at_633_nm": 0.49, "colour_CIELAB": {"L*": 79, "a*": 2, "b*": 7, "C*": 7}, "sunlight_absorbed_by_an_opaque_piece_percent": 33, "daylight_through_a_10_nm_film_percent": 35, "width_of_hyperbolic_range_eV": 0.0, "absorption_of_a_small_sphere_in_water_um2_per_um3": {"400 to 700 nm": 23, "700 to 1350 nm": 4.2}, "mean_interband_ε2_from_800_to_2500_nm": 43}, "structure": {"cell": {"a": 4.054, "b": 4.963, "c": 8.628}, "sites": [["La", "1a", 0, 0, 0], ["Hf", "1g", 0, 0.5, 0.5], ["Cu", "1d", 0.5, 0, 0.5], ["Cu", "1f", 0.5, 0.5, 0], ["Cu", "2q", 0, 0, 0.3448], ["Cu", "2r", 0, 0.5, 0.183], ["Cu", "4v", 0.5, 0.2577, 0.2641]], "relaxed_in": "r²SCAN", "starting_structure": "a calculated one from the Alexandria database"}, "ground_state": {"method": "r²SCAN", "program": "our DFT code", "energy_above_hull_meV_per_atom": 54, "magnetic_order": "none"}, "repeats": [{"of": "a metal's optical spectrum", "report": ["Where the record gives no value, any figure that this repeat has for it isn't a value either.", "Optical spectrum by independent particles, in VASP with r²SCAN, on the structure that r²SCAN relaxed in our DFT code, without local fields or spin–orbit coupling. It takes from our DFT code what the highest bands add to ε₁. The free electrons' damping isn't calculated, but taken as 0.1 eV. VASP smears the transitions by 0.25 eV, against 0.1 in our DFT code, so more of the lowest ones' absorption can show at 0.5 eV.", "The free electrons' plasma energy is 4.40 eV (5.8 along a, 3.5 along b and 3.5 along c). The plasmon is given for light polarised along a, where the crystal conducts best. That polarisation's ε₁ first rises through zero at 8.56 eV, but with an ε₂ of 2.3 that is too damped to count as a plasmon. With such a loss a zero counts only if its width is under a fifth of its energy, and this one's width is 7.30 eV. The lowest zero that is sharp, or has little loss, is the plasmon at 12.78 eV.", "The transitions between bands give a mean ε₂ of 119 at 0.5 eV, 43 at 1 eV, 12 at 2 eV, 11 at 3 eV and 6.9 at 5 eV. For light polarised along a, their ε₂ is already over 1 at 0.3 eV, the lowest energy that is looked at, so no onset is given. A clear window, in which it stays under 1 just above the plasmon, is looked for only where the plasmon lies under 5 eV.", "At 633 nm (1.96 eV) the mean ε is −6.9 + 12i, so that −ε₁/ε₂ is 0.57, and a flat surface reflects 61%, as a mean over polarisations. By axis, ε is −9.9 + 8.2i along a, −5.4 + 15i along b and −5.2 + 13i along c. By axis it reflects 70% along a, 57% along b and 56% along c, a contrast of 14 points.", "It reflects 48% at 450 nm, 54% at 550 nm and 63% at 650 nm. In daylight that is a lightness L* of 79, with a* = 3 (red is positive and green negative) and b* = 7 (yellow is positive and blue negative), for a chroma of 8.", "An opaque piece absorbs 33% of sunlight (AM1.5G), and a free film 10 nm thick, with its ε averaged over directions, would pass 35% of daylight.", "A sphere of it in water, far smaller than the wavelength, has a cross-section for absorption, in μm² for each μm³, of 23 from 400 to 700 nm and 4.2 from 700 to 1350 nm, as means over photon energy. It has no strong, clear peak between 0.5 and 5 eV, but rises to 70 by 5 eV. The sphere's plasmon needs ε₁ near −3.5 and a small ε₂.", "From 800 to 2500 nm the transitions between bands give a mean ε₂ of 48. Within that range their ε₂ is 119 at 0.5 eV, 67 at 0.75 eV, 43 at 1 eV, 25 at 1.25 eV and 17 at 1.5 eV.", "Between 0.3 and 8 eV, ε₁ has opposite signs for two polarisations over no range that is 0.05 eV wide, so it isn't hyperbolic.", "These values are from the mean of the spectra on several k-meshes, whose plasma energies are 4.3, 4.4 and 4.5 eV."]}], "notes_on_the_results": {"notes": ["The free electrons' plasma energy is 4.59 eV (5.8 along a, 4.0 along b and 3.8 along c). The plasmon is given for light polarised along a, where the crystal conducts best. That polarisation's ε₁ first rises through zero at 8.45 eV, but with an ε₂ of 2.0 that is too damped to count as a plasmon. With such a loss a zero counts only if its width is under a fifth of its energy, and this one's width is 2.10 eV. The lowest zero that is sharp, or has little loss, is the plasmon at 12.09 eV.", "For light polarised along a, the ε₂ of the transitions between bands is already over 1 at 0.3 eV, the lowest energy that is looked at, so no onset is given. A clear window, in which it stays under 1 just above the plasmon, is looked for only where the plasmon lies under 5 eV.", "At 633 nm, by axis, ε is −8.6 + 7.5i along a, −4.7 + 14i along b and −4.0 + 13i along c. Depending on the polarisation, it reflects 68% along a, 56% along b and 54% along c, a contrast of 14 points.", "The absorption of a small sphere of it in water has no strong, clear peak between 0.5 and 5 eV, but rises to 70 μm² per μm³ by 5 eV. The sphere's plasmon needs ε₁ near −3.5 and a small ε₂."]}, "run_times": {"this_property": ["Our DFT code, r²SCAN single point with independent-particle optics (12 atoms, 336 k-points, 168-point k-mesh for the optics, 187 bands, k·p interpolation between the k-points): 5.2 min on 4 vCPUs (Intel Xeon)."]}}